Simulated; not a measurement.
{"formula": "CsAuBr3", "space_group": "I4/mmm", "property": "relaxed structure and ground state", "method": {"name": "PBEsol", "program": "VASP 6.6.1", "in_general": "The crystal is relaxed with density functional theory in VASP, a plane-wave PAW code, using PBEsol, a GGA functional, with spin. DFT starts from a learned potential's guess (PET-MAD or PET-OMat) where that lies near the starting structure, and from the starting structure too where the guess goes far. A few collinear magnetic orders are tried wherever a moment survives, and the relaxation keeps the starting symmetry unless such an order lowers it. All this is at 0 K, for perfectly ordered crystals, without zero-point energy, spin–orbit coupling, a Hubbard U or long-range dispersion forces. VASP gives the energies, forces and stresses, and our own optimiser moves the atoms and the cell, with the stress corrected for the finite cutoff."}, "structure": {"cell": {"a": 7.64, "c": 11.294}, "sites": [["Cs", "4d", 0, 0.5, 0.25], ["Au", "2a", 0, 0, 0], ["Au", "2b", 0, 0, 0.5], ["Br", "4e", 0, 0, 0.2162], ["Br", "8h", 0.2698, 0.2698, 0]], "relaxed_in": "PBEsol", "starting_structure": "a calculated one from the Materials Project", "before_relaxation": {"space_group": "I4/mmm", "cell": {"a": 7.81, "c": 11.461}, "sites": [["Cs", "4d", 0, 0.5, 0.25], ["Au", "2a", 0, 0, 0], ["Au", "2b", 0, 0, 0.5], ["Br", "4e", 0, 0, 0.2131], ["Br", "8h", 0.2746, 0.2746, 0]]}}, "values": {"volume_Å3_per_atom": 32.96, "density_g_per_cm3": 5.74, "formation_energy_eV_per_atom": -0.894, "band_gap_eV": 0.36, "least_direct_gap_eV": 0.4, "magnetic_order": "none"}, "notes_on_the_results": {"notes": ["Relaxed CsAuBr₃: space group I4/mmm, 10 atoms in the primitive cell, 32.96 Å³ per atom, 5.74 g/cm³", "Neighbours: Cs has 12 Br (4 at 3.84 and 8 at 3.91 Å) [CsBr₁₂ cuboctahedron]. Au1 has 6 Br (2 at 2.44 and 4 at 2.91 Å, the nearest two 180° apart). Au2 has 6 Br (4 at 2.49 and 2 at 3.21 Å) [AuBr₄ square]. Br1 has 2 Au at 2.44 and 3.21 Å (180° apart) and 4 Cs at 3.84 Å. Br2 has 2 Au at 2.49 and 2.91 Å (180° apart) and 4 Cs at 3.91 Å.", "Formation energy: −0.894 eV per atom, from bcc Cs (space group Im-3m), fcc Au (space group Fm-3m) and solid Br₂ (space group Cmce).", "Magnetism: no moments survive from a start with parallel spins.", "Band gap (PBEsol): 0.36 eV, indirect, from a point near k = (0.42, 0, 0.02) to a point near k = (0.49, 0, 0.08). At their nearest, the two edges' k-points lie 0.07 Å⁻¹ apart. The least direct gap is 0.40 eV, at a point near k = (0.46, 0, 0.04). Here k is in the reciprocal axes of the conventional cell."]}, "run_times": {"this_calculation": ["VASP, PBEsol single point, 3 runs (10 atoms): from 31 s (75 k-points) to 2.2 min (16 k-points, spin-polarised, light settings) on 16 vCPUs, summing to 3.4 min.", "The learned potential PET-OMat, finite-difference Hessian to precondition DFT's relaxation (10 atoms): 12 s on 4 vCPUs (Intel Xeon).", "VASP, PBEsol relaxation (10 atoms, 3×3×3 k-mesh, 4 steps): 91 s on 16 vCPUs (Intel Xeon).", "VASP, PBEsol single point with band energies (10 atoms, 75 k-points, bands at 137 k-points): 3.0 min on 16 vCPUs (Intel Xeon).", "Together these used 2.1 vCPU-hours."]}}